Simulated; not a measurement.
{"material": "amorphous SiO₂/largely crystalline HfO₂ with an oxide layer of 50% Ba and 50% Yb", "family": "dipole layers between amorphous silica and largely crystalline hafnia", "design": {"dopant": "Ba", "codopant": "Yb", "share": 50}, "added_cations_1e14_per_cm2": {"Ba": 3.63, "Yb": 3.63}, "method": "Learned potentials made this structure. NEP89 quenched the two films, and PET-MAD relaxed them, and then, with every mass set to 25 u, melted the middle of the stack at 5000 K, held it at 3200 K for 4.5 ps, cooled it to 1400 K in 9 ps and then to 100 K, and relaxed it. r²SCAN in VASP at 420 eV (PAW, Γ point, dipole correction) then relaxed it for up to 12 steps, towards 0.12 eV/Å. Atoms tagged 0 stayed where the potentials put them, and those tagged 2 moved as one body. A threshold shift is the vacuum step of a blank, which is the same stack with a layer of HfO₂, less this stack's. The learned potential is poor for open 4f shells, so it melted Lu in place of Yb, and only the DFT relaxation tells the two apart. There Yb is trivalent, with its 4f electrons held in the core, so their levels are left out of the gap. Our DFT code has no PAW file of Eu, Gd or Yb with 4f in the core, so VASP calculated these cells. The undoped ones are our DFT code's.", "check_against_measurements": "This method missed its check: for six elements, differences between mean shifts were 0.32 V off, where 0.25 was allowed and predicting no change gives 0.44. That supports a large change's direction, and not its size. The other quantities are unchecked. No measured shift was compared for Ba. No measured shift was compared for Yb.", "limits": "There is no silicon channel, gate metal or fixed charge, and the layer was put at the interface by hand. The potentials have no explicit long-range electrostatics. PET-MAD's energies favour large dipoles more than r²SCAN's do, so it probably exaggerates differences between layers. The slab's free faces can set its gap. The melt's height is fixed by an assumed volume for each oxide, which the added thickness mostly repeats.", "note": "This is one small glass. Its step scatters from glass to glass by 0.6 to 1.2 V, depending on the layer, so only the mean of many is a prediction. A state's shares are of its weight inside VASP's PAW spheres, and another division would give other shares.", "zero_of_the_shifts": "The blank only adds HfO₂ to HfO₂, which should shift nothing, yet its vacuum step lies 0.26 ± 0.05 V from that of the stack with no layer, for an unknown cause. So the zero of these shifts is unsure by about that much, and those from the blank were mostly more negative than the measured ones.", "threshold_shift_of_all_cells_V": {"mean": -0.922, "standard_error": 0.08, "cells": 127, "mean_from_the_stack_with_no_layer": -0.654}, "r2SCAN": {"vacuum_step_hafnia_less_silica_eV": -1.437, "slab_gap_eV": 3.765, "highest_filled_state_shares": {"Si": 0.01, "O": 0.94, "Hf": 0.01, "Yb": 0.02, "Ba": 0.03}, "lowest_empty_state_shares": {"Si": 0.0, "O": 0.15, "Hf": 0.85, "Yb": 0.0, "Ba": 0.0}, "threshold_shift_V": -0.48, "largest_force_left_eV_per_angstrom": 0.781, "dopants": {"Ba": {"effective_coordination_number": 6.36, "oxygen_bond_angstrom": 2.727, "share_of_its_oxygens_on_Si": 0.64, "share_of_its_oxygens_on_Hf": 0.32}, "Yb": {"effective_coordination_number": 4.72, "oxygen_bond_angstrom": 2.171, "share_of_its_oxygens_on_Si": 0.74, "share_of_its_oxygens_on_Hf": 0.26}}, "Si_O_Si_bridges": 40, "oxygens_on_one_Si": 16, "O_O_bonds": 0}, "structure_from_the_learned_potentials": {"cell_angstrom": [10.5, 10.5, 29.0], "elements": "Si Si O O Si O Si O O O O O Si O O O Si O O O O Si O O Si O O O O O Si O O O O O O Si O O Si O O O Si O O O O O O Si O Si O O O Si O Si Si O Si Si Si Si Si O Si O Si O O O O Hf O Hf O O Hf O O Hf Hf Hf O Hf Hf O Hf O O O O O O O O Hf Hf O O O Hf Hf O Hf O O O O O Hf O O Hf Hf O O O Hf O O O O O Hf O O O Hf Hf O O O O Hf Hf Hf O O O O O O O Yb O Ba Yb O Ba Yb Ba O O O Yb O O Ba", "tags": "111011001010100101001111001110011000111011100111001000000111101000000110222122221111121121111222212122212212221121122211112111211122212211212121111111111111111111", "positions_angstrom": [[8.471, 7.934, 11.302], [1.929, 4.247, 13.4], [10.476, 0.975, 9.506], [8.092, 8.083, 7.588], [0.125, 2.46, 8.85], [9.22, 7.854, 9.832], [3.524, 4.917, 7.613], [3.116, 3.634, 6.669], [2.668, 0.798, 10.115], [4.098, 6.416, 5.121], [7.082, 4.068, 10.519], [0.769, 2.7, 5.692], [1.117, 0.571, 10.617], [2.774, 8.664, 6.091], [2.64, 6.227, 7.254], [8.59, 2.522, 12.2], [5.498, 5.743, 5.753], [1.462, 5.728, 10.661], [1.29, 6.825, 5.165], [4.812, 10.078, 5.685], [4.825, 9.94, 10.47], [3.069, 5.323, 10.711], [2.213, 5.458, 14.35], [5.034, 1.694, 9.011], [6.309, 0.128, 5.879], [5.06, 5.32, 7.26], [3.02, 4.252, 12.042], [7.261, 6.719, 11.0], [3.369, 4.63, 9.226], [6.863, 2.955, 7.323], [2.055, 2.389, 6.648], [7.549, 1.731, 9.674], [0.853, 9.577, 11.178], [10.346, 6.828, 7.506], [1.585, 2.335, 8.206], [8.13, 5.674, 8.601], [1.068, 1.566, 11.853], [0.248, 4.743, 11.071], [6.134, 2.228, 12.074], [6.619, 6.899, 5.697], [8.524, 2.698, 16.575], [0.13, 3.526, 10.034], [9.314, 5.44, 10.993], [3.594, 10.123, 8.12], [2.75, 7.057, 5.86], [1.687, 8.622, 13.506], [4.096, 6.5, 10.989], [7.381, 8.967, 11.883], [6.418, 1.572, 5.12], [9.166, 7.465, 5.266], [0.439, 4.249, 12.615], [3.431, 10.082, 6.514], [10.021, 4.987, 5.755], [7.791, 7.989, 5.98], [2.642, 0.963, 6.15], [6.151, 4.342, 5.146], [6.517, 0.387, 7.464], [0.374, 9.137, 12.691], [9.707, 7.977, 12.405], [4.101, 0.392, 9.421], [7.38, 2.545, 11.108], [9.66, 3.036, 7.675], [7.888, 5.397, 10.226], [9.029, 7.041, 8.427], [10.364, 6.546, 5.896], [6.956, 3.012, 5.689], [6.589, 1.735, 8.35], [8.534, 3.008, 5.293], [9.867, 3.431, 6.1], [7.142, 3.523, 16.971], [3.184, 8.92, 14.241], [7.341, 9.453, 5.427], [6.026, 7.365, 23.874], [8.418, 9.114, 21.866], [3.218, 0.364, 23.821], [5.466, 3.842, 18.414], [5.697, 2.114, 22.063], [9.835, 0.361, 22.352], [6.025, 0.365, 23.874], [3.169, 9.115, 21.864], [8.139, 5.707, 16.114], [9.693, 3.827, 16.371], [1.96, 7.477, 19.508], [2.818, 2.228, 19.763], [0.275, 4.031, 18.276], [7.17, 9.114, 23.451], [2.104, 9.768, 17.865], [8.29, 1.911, 19.783], [4.584, 7.364, 22.347], [1.659, 3.922, 19.99], [3.045, 9.133, 19.634], [6.565, 5.248, 19.29], [7.346, 7.637, 19.306], [5.697, 5.614, 22.062], [3.168, 2.115, 21.865], [0.776, 0.361, 23.877], [3.168, 5.618, 21.865], [4.099, 2.192, 18.052], [8.466, 3.865, 23.826], [8.408, 5.825, 19.758], [1.922, 5.611, 23.452], [6.025, 3.865, 23.876], [0.446, 9.113, 22.064], [1.805, 0.406, 20.07], [7.171, 5.614, 23.452], [1.921, 2.112, 23.452], [9.293, 5.636, 18.024], [7.17, 2.113, 23.452], [0.776, 3.862, 23.88], [3.217, 3.864, 23.82], [7.274, 4.953, 14.484], [4.388, 7.215, 20.216], [8.418, 2.115, 21.868], [5.583, 7.129, 18.495], [4.788, 9.02, 18.429], [3.218, 7.365, 23.823], [9.834, 7.362, 22.352], [4.585, 3.865, 22.348], [4.312, 0.471, 20.176], [9.32, 3.804, 19.989], [6.445, 2.318, 19.306], [2.815, 5.675, 19.628], [0.446, 5.612, 22.065], [7.319, 0.008, 19.375], [9.085, 1.833, 17.879], [9.672, 7.341, 20.296], [0.445, 2.112, 22.067], [5.564, 0.455, 18.532], [4.274, 3.824, 20.14], [1.302, 2.213, 18.109], [0.778, 7.362, 23.877], [1.922, 9.111, 23.451], [9.834, 3.862, 22.353], [9.05, 7.248, 15.483], [8.467, 7.364, 23.827], [8.467, 0.363, 23.825], [6.471, 6.649, 16.73], [8.727, 9.051, 19.667], [4.585, 0.366, 22.349], [0.594, 0.349, 18.477], [5.696, 9.115, 22.061], [9.696, 0.428, 20.199], [8.418, 5.616, 21.867], [4.262, 5.539, 18.073], [4.912, 2.805, 14.723], [3.257, 0.024, 14.527], [3.272, 8.005, 15.545], [5.321, 8.182, 11.412], [4.457, 8.507, 13.269], [0.998, 7.471, 16.57], [10.329, 1.997, 13.413], [8.39, 1.878, 15.171], [4.586, 5.942, 14.806], [3.935, 1.453, 15.9], [7.903, 9.311, 14.627], [9.793, 9.345, 18.045], [1.835, 2.79, 14.126], [1.613, 5.329, 17.914], [6.86, 2.986, 14.003], [5.669, 0.508, 16.587], [10.131, 10.319, 13.545], [3.719, 1.605, 12.459]]}, "structure_after_r2SCAN": {"cell_angstrom": [10.5, 10.5, 29.0], "elements": "Si Si O O Si O Si O O O O O Si O O O Si O O O O Si O O Si O O O O O Si O O O O O O Si O O Si O O O Si O O O O O O Si O Si O O O Si O Si Si O Si Si Si Si Si O Si O Si O O O O Hf O Hf O O Hf O O Hf Hf Hf O Hf Hf O Hf O O O O O O O O Hf Hf O O O Hf Hf O Hf O O O O O Hf O O Hf Hf O O O Hf O O O O O Hf O O O Hf Hf O O O O Hf Hf Hf O O O O O O O Yb O Ba Yb O Ba Yb Ba O O O Yb O O Ba", "tags": "111011001010100101001111001110011000111011100111001000000111101000000110222122221111121121111222212122212212221121122211112111211122212211212121111111111111111111", "positions_angstrom": [[8.55, 7.941, 11.251], [2.01, 4.234, 13.37], [10.47, 1.023, 9.532], [8.092, 8.083, 7.588], [0.134, 2.496, 8.856], [9.289, 7.867, 9.794], [3.524, 4.917, 7.613], [3.116, 3.634, 6.669], [2.691, 0.856, 10.058], [4.098, 6.416, 5.121], [7.146, 4.044, 10.55], [0.769, 2.7, 5.692], [1.153, 0.619, 10.598], [2.774, 8.664, 6.091], [2.64, 6.227, 7.254], [8.801, 2.422, 11.992], [5.498, 5.743, 5.753], [1.546, 5.766, 10.725], [1.29, 6.825, 5.165], [4.812, 10.078, 5.685], [4.924, 10.086, 10.398], [3.143, 5.34, 10.721], [2.233, 5.485, 14.281], [5.007, 1.776, 8.933], [6.309, 0.128, 5.879], [5.06, 5.32, 7.26], [3.116, 4.249, 12.04], [7.325, 6.727, 10.981], [3.403, 4.658, 9.232], [6.863, 2.955, 7.323], [2.055, 2.389, 6.648], [7.522, 1.702, 9.672], [0.95, 9.595, 11.094], [10.346, 6.828, 7.506], [1.585, 2.335, 8.206], [8.13, 5.674, 8.601], [1.167, 1.585, 11.854], [0.314, 4.769, 11.073], [6.255, 2.163, 12.137], [6.619, 6.899, 5.697], [8.807, 2.63, 16.042], [0.23, 3.605, 9.987], [9.379, 5.463, 10.989], [3.594, 10.123, 8.12], [2.75, 7.057, 5.86], [1.833, 8.593, 13.374], [4.21, 6.485, 11.04], [7.457, 9.026, 11.729], [6.418, 1.572, 5.12], [9.166, 7.465, 5.266], [0.524, 4.207, 12.597], [3.431, 10.082, 6.514], [10.021, 4.987, 5.755], [7.791, 7.989, 5.98], [2.642, 0.963, 6.15], [6.151, 4.342, 5.146], [6.517, 0.387, 7.464], [0.494, 9.132, 12.604], [9.794, 8.014, 12.318], [4.112, 0.466, 9.353], [7.467, 2.515, 11.124], [9.66, 3.036, 7.675], [7.938, 5.377, 10.24], [9.029, 7.041, 8.427], [10.364, 6.546, 5.896], [6.956, 3.012, 5.689], [6.589, 1.735, 8.35], [8.534, 3.008, 5.293], [9.867, 3.431, 6.1], [7.424, 3.454, 16.373], [3.348, 9.006, 14.043], [7.341, 9.453, 5.427], [6.151, 7.301, 23.176], [8.543, 9.05, 21.169], [3.343, 0.3, 23.124], [5.55, 3.811, 17.7], [5.822, 2.051, 21.365], [9.96, 0.297, 21.654], [6.15, 0.301, 23.176], [3.293, 9.052, 21.167], [8.256, 5.642, 15.503], [10.006, 3.641, 15.629], [2.14, 7.42, 18.86], [2.956, 2.143, 19.148], [0.444, 3.91, 17.666], [7.294, 9.05, 22.754], [2.241, 9.72, 17.247], [8.384, 1.843, 19.14], [4.709, 7.301, 21.65], [1.771, 3.791, 19.33], [3.213, 9.085, 18.945], [6.696, 5.19, 18.55], [7.484, 7.573, 18.561], [5.822, 5.55, 21.364], [3.293, 2.052, 21.167], [0.901, 0.297, 23.18], [3.293, 5.554, 21.167], [4.216, 2.15, 17.546], [8.591, 3.802, 23.128], [8.525, 5.753, 19.068], [2.046, 5.548, 22.754], [6.15, 3.802, 23.178], [0.571, 9.049, 21.366], [1.914, 0.363, 19.432], [7.296, 5.55, 22.755], [2.046, 2.048, 22.754], [9.43, 5.427, 17.355], [7.295, 2.05, 22.755], [0.901, 3.799, 23.182], [3.341, 3.8, 23.123], [7.374, 4.732, 13.997], [4.55, 7.185, 19.529], [8.542, 2.052, 21.17], [5.692, 7.1, 17.784], [4.967, 9.018, 17.728], [3.342, 7.301, 23.126], [9.958, 7.298, 21.655], [4.71, 3.802, 21.65], [4.454, 0.399, 19.502], [9.472, 3.749, 19.379], [6.577, 2.3, 18.62], [2.962, 5.611, 18.968], [0.57, 5.549, 21.368], [7.479, -0.01, 18.54], [9.408, 1.871, 17.374], [9.769, 7.281, 19.597], [0.57, 2.049, 21.37], [5.67, 0.47, 17.773], [4.41, 3.809, 19.474], [1.572, 2.105, 17.307], [0.902, 7.298, 23.179], [2.047, 9.047, 22.754], [9.958, 3.798, 21.655], [9.161, 7.189, 14.953], [8.592, 7.301, 23.129], [8.592, 0.299, 23.127], [6.594, 6.607, 16.05], [8.829, 8.997, 18.981], [4.71, 0.302, 21.652], [0.729, 0.292, 17.84], [5.821, 9.051, 21.364], [9.799, 0.349, 19.543], [8.542, 5.553, 21.17], [4.38, 5.502, 17.428], [4.708, 3.346, 14.852], [3.265, 0.102, 14.334], [3.579, 7.992, 15.253], [5.437, 8.254, 11.186], [4.575, 8.736, 12.98], [1.157, 7.352, 15.956], [10.307, 2.019, 13.36], [8.511, 1.648, 14.802], [4.73, 5.956, 14.114], [3.455, 1.813, 15.563], [7.962, 9.353, 14.383], [9.918, 9.322, 17.381], [1.996, 2.772, 14.106], [1.741, 5.24, 17.328], [6.593, 2.802, 14.186], [5.738, 0.852, 15.871], [10.291, 10.313, 13.477], [3.817, 1.586, 12.272]]}, "run_times": ["melt and quench of 2 cells with the learned potential PET-MAD, 64 runs (162 atoms): 2,030 to 5,521 s each on 4 vCPUs (AMD EPYC, Intel Xeon).", "r²SCAN relaxation in VASP, 128 runs (162 atoms): 865 to 6,816 s each on 16 vCPUs (AMD EPYC, Intel Xeon).", "HSE06 single point in VASP, 4 runs (162 atoms): 1,138 to 2,024 s each on 16 vCPUs (AMD EPYC, Intel Xeon)."]}